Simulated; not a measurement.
{"formula": "Li2BeSiO4", "space_group": "Pc", "property": "surface energy and band edges", "of": {"face": "(0 1 0)", "termination": "O, with LiBe at 0.15 Å, O at 0.28 Å and O at 0.78 Å beneath it as cut"}, "method": {"name": "r²SCAN on a slab, with HSE06 for the band edges that are marked so", "program": "dft", "known_error": "In our tests on ten faces, ionisation energies were on average 0.4 eV off in HSE06 and 0.8 in r²SCAN, and up to 1.1 and 1.7 too low (MgO), and seven faces' affinities 0.3 and 0.4 eV off on average, and up to 0.9 and 1.2; the surface energy is untested."}, "notes": ["The band edges are the crystal's own, and leave out the face's states in the gap.", "The cut breaks 7.0 Be–O (1.65 Å) and 7.0 Li–O (1.93 Å) bonds per nm², for the two new faces together.", "The slab is bare and stoichiometric. A learned potential (PET-OMat) chose its cut and starting positions, from which r²SCAN relaxed it, with its middle held. A reconstruction may have been missed.", "The remaining notes are on the crystal's structure and ground state.", "The gap in r²SCAN is typically 20 to 30% too narrow, by our tests."], "caution": "Some of these results are doubtful; see the notes after them.", "structure": {"cell": {"a": 4.691, "b": 4.933, "c": 7.675, "beta": 127.68}, "sites": [["Li", "2a", 0, 0.1649, 0], ["Li", "2a", 0.2525, 0.3243, 0.7523], ["Be", "2a", 0.5118, 0.1792, 0.5012], ["Si", "2a", 0.7609, 0.3209, 0.2501], ["O", "2a", 0.1371, 0.3006, 0.2805], ["O", "2a", 0.4536, 0.1423, 0.0341], ["O", "2a", 0.6398, 0.361, 0.7197], ["O", "2a", 0.8272, 0.1995, 0.4697]], "relaxed_in": "r²SCAN", "starting_structure": "a calculated one from the Materials Project", "slab": {"atoms": 80, "thickness_A": 24.7, "surface_cell": {"a": 4.69, "b": 6.07, "gamma": 90.0}}}, "values": {"surface_energy_J_per_m2": 0.85, "ionisation_energy_eV": 7.06, "electron_affinity_eV": 0.15, "ionisation_energy_hse06_eV": 7.9, "electron_affinity_hse06_eV": -0.14, "gap_at_face_eV": 5.82, "filled_surface_states_above_valence_top_eV": 0.47, "empty_surface_states_below_conduction_bottom_eV": 0.63, "tensile_surface_stress_averaged_over_directions_N_per_m": -0.1, "outer_atoms_move_out_from_slab_middle_A": {"O": -0.07}}, "ground_state": {"method": "r²SCAN", "program": "dft", "energy_above_hull_meV_per_atom": 0, "magnetic_order": "none"}, "notes_on_the_results": {"notes": ["Those differ slightly, which adds to the error of any difference between the runs, and can by itself fail a check.", "The lowest of the face's empty states lies only 0.78 eV under the vacuum level, and so may reach well outside the face.", "The gap is wider than any in our tests, so the band edges may be off by more than in those."]}, "run_times": {"this_property": ["The learned potential PET-OMat, first guess at the structure, which DFT may not use (16 atoms): 10 s on 4 vCPUs (AMD EPYC).", "The learned potential PET-OMat, screening and relaxations of candidate slabs, 4 runs (at most 128 atoms): from 2.6 min (1 face) to 14 min (16 faces) on 16 vCPUs (AMD EPYC), summing to 23 min.", "r²SCAN relaxation in a fixed cell, 4 runs (cell with vacuum): from 29 s (48 atoms, 12 k-points, 5 steps) to 2.4 min (160 atoms, 6 k-points, 5 steps) on 16 vCPUs (Intel Xeon), summing to 4.4 min.", "r²SCAN single point, 14 runs: from 11 s (96 atoms, 4 k-points, cell with vacuum) to 13 min (192 atoms, 36 k-points, cell with vacuum) on 16 vCPUs, summing to 29 min.", "r²SCAN single point, 5 runs: from 13 s (16 atoms, 85 k-points) to 21 s (48 atoms, 6 k-points, cell with vacuum) on 4 vCPUs (Intel Xeon), summing to 81 s.", "r²SCAN single point with band energies, 2 runs (cell with vacuum): 35 s (80 atoms, 20 k-points, bands at 29 k-points) and 2.7 min (160 atoms, 9 k-points, bands at 17 k-points) on 16 vCPUs.", "r²SCAN single point with band energies, 2 runs (16 atoms, bands at 1 k-point): 7 s (36 k-points) and 7 s (54 k-points) on 4 vCPUs (Intel Xeon).", "HSE06 single point with band energies (16 atoms, 36 k-points, bands at 2 k-points): 13 s on 16 vCPUs (Intel Xeon).", "HSE06 single point, 2 runs (cell with vacuum): 47 s (48 atoms, 6 k-points) and 5.1 min (96 atoms, 4 k-points) on 16 vCPUs (Intel Xeon).", "r²SCAN single point, 2 runs (80 atoms, cell with vacuum): 82 s (15 k-points) and 5.8 min (88 k-points) on 16 vCPUs (Intel Xeon).", "Together these used 20 vCPU-hours.", "These runs were for 5 cuts of its faces together."]}}